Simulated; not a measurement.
{"formula": "K2OsO2Cl4", "space_group": "I4/mmm", "property": "Bader charges", "method": {"name": "r²SCAN, with Bader's analysis of the density", "program": "our DFT code", "known_error": "In our tests on over 100 crystals, our DFT code's and VASP's mean charges of an element differed by 0.01 e in the median, and by about 0.3 e at most, in perchlorates, where our DFT code's match a calculation with all the electrons."}, "notes": ["A Bader charge is not an oxidation state: in a salt it's usually smaller, and in an alloy it also counts how the atoms share the space.", "Our own script averages the atoms' charges, and gives any maximum of the density on a bond between two like atoms of a non-metal or metalloid to those atoms.", "The values leave out spin–orbit coupling.", "The remaining notes are on the crystal's structure and ground state.", "The gap in r²SCAN is typically 20 to 30% too narrow, by our tests."], "structure": {"cell": {"a": 7.043, "c": 8.599}, "sites": [["K", "4d", 0, 0.5, 0.25], ["Os", "2a", 0, 0, 0], ["O", "4e", 0, 0, 0.2016], ["Cl", "8h", 0.2411, 0.2411, 0]], "relaxed_in": "r²SCAN", "starting_structure": "a measured one from the Crystallography Open Database"}, "values": {"mean_charges_e": {"K": 0.88, "Os": 2.13, "O": -0.81, "Cl": -0.57}, "mean_basin_volumes_Å3": {"K": 21.3, "Os": 11.9, "O": 18.4, "Cl": 30.2}}, "ground_state": {"method": "r²SCAN", "program": "our DFT code", "energy_above_hull_meV_per_atom": 14, "magnetic_order": "none"}, "run_times": {"this_property": ["Our DFT code, r²SCAN single point with Bader charges (9 atoms, 192 k-points): 12 s on 4 vCPUs (AMD EPYC)."]}}